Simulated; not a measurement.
{"series": "Reduction of M(III) with 1 × phosphate, at a net charge of +2, to M(II), with no proton", "what_changes": "the element M", "about": "These values are gathered from the members' own records, and the series may have further members that aren't given here. A pair of members is compared in the methods that have both. The methods disagree on it if two put it in opposite orders, each by more than any stated margin, and it's otherwise too close to tell if one is within that margin. Signs are counted likewise. A percentage is null where the mean size is within the margin. Agreement between methods doesn't show that they're right.", "quantities": [{"quantity": "standard potential against the hydrogen electrode, in V, with 12 outer waters", "methods_and_checks": ["Single points in def2-TZVPD and SMD water, with any CCSD(T) in a local approximation (DLPNO) and near its basis limit, on B3LYP-D4's structures and vibrations of the lowest forms that a learned potential proposed, at 25 °C. Any CCSD(T) has ωB97M-V's outer waters. All methods share their arrangements, which scatter by about 6 kJ/mol a solute, so small differences between members may be chance. Against 76 potentials that were measured, or follow from measured constants, ωB97M-V's values with 12 outer waters were 0.20 V off on average (34% of their mean size), with a mean error of +0.12. The other methods' average misses were: PBE0-D3(BJ) 0.19, r²SCAN-D4 0.31, CCSD(T) 0.08 (on 12). Between like-charged cases that differ only in the ion or the ligand, the 104 changes were off by 35% of their measured mean size, and 96% of the 83 of 0.2 V or more had the right sign. Within one oxidation state, the 46 changes were off by 14% of their measured mean size, and 100% of the 35 of 0.2 V or more had the right sign. The check of ωB97M-V, whose marks were 0.3 V, 50% and 85%, was passed."], "members": [{"member": "Co", "note": "[Co(H₂PO₄)(H₂O)₅]²⁺ + e⁻ ⇌ [Co(H₂PO₄)(H₂O)₅]⁺. Its record lists a doubt.", "ωB97M-V": 1.79, "PBE0-D3(BJ)": 2.03, "r²SCAN-D4": 1.09}, {"member": "Ru", "note": "[Ru(H₂PO₄)(H₂O)₅]²⁺ + e⁻ ⇌ [Ru(H₂PO₄)(H₂O)₅]⁺.", "ωB97M-V": 0.06, "PBE0-D3(BJ)": -0.1, "r²SCAN-D4": -0.46}], "agreement": {"margin": 0.05, "all methods": {"on_each_member's_sign": {"agree": 1, "disagree": 1}, "on_each_pair's_order": {"agree": 1, "disagree": 0}}, "PBE0-D3(BJ) against ωB97M-V": {"on_each_member's_sign": {"agree": 1, "disagree": 1}, "on_each_pair's_order": {"agree": 1, "disagree": 0}, "mean_difference": 0.04, "mean_absolute_difference_as_percent_of_the_mean_size": 21.6, "mean_absolute_difference_in_changes_between_members_as_percent_of_their_mean_size": 23.1}, "r²SCAN-D4 against ωB97M-V": {"on_each_member's_sign": {"agree": 1, "disagree": 1}, "on_each_pair's_order": {"agree": 1, "disagree": 0}, "mean_difference": -0.61, "mean_absolute_difference_as_percent_of_the_mean_size": 65.9, "mean_absolute_difference_in_changes_between_members_as_percent_of_their_mean_size": 10.4}}}, {"quantity": "standard potential against the hydrogen electrode, in V, with no outer waters", "methods_and_checks": ["Single points in def2-TZVPD and SMD water, with any CCSD(T) in a local approximation (DLPNO) and near its basis limit, on B3LYP-D4's structures and vibrations of the lowest forms that a learned potential proposed, at 25 °C. Each species' form was chosen by ωB97M-V, allowing for outer waters, and so needn't be its lowest without them, or in another method. Against 76 potentials that were measured, or follow from measured constants, ωB97M-V's values with no outer waters were 0.47 V off on average (83% of their mean size), with a mean error of +0.43. The other methods' average misses were: PBE0-D3(BJ) 0.36, r²SCAN-D4 0.27, LC-ωPBE-D3(BJ) 0.44, CCSD(T) 0.29 (on 12). Between like-charged cases that differ only in the ion or the ligand, the 104 changes were off by 29% of their measured mean size, and 99% of the 83 of 0.2 V or more had the right sign. Within one oxidation state, the 46 changes were off by 18% of their measured mean size, and 100% of the 35 of 0.2 V or more had the right sign. The check of ωB97M-V, whose marks were 0.3 V, 50% and 85%, was missed."], "members": [{"member": "Co", "note": "[Co(H₂PO₄)(H₂O)₅]²⁺ + e⁻ ⇌ [Co(H₂PO₄)(H₂O)₅]⁺. Its record lists a doubt.", "ωB97M-V": 2.47, "PBE0-D3(BJ)": 2.47, "r²SCAN-D4": 1.6, "LC-ωPBE-D3(BJ)": 2.32}, {"member": "Ru", "note": "[Ru(H₂PO₄)(H₂O)₅]²⁺ + e⁻ ⇌ [Ru(H₂PO₄)(H₂O)₅]⁺.", "ωB97M-V": 0.77, "PBE0-D3(BJ)": 0.4, "r²SCAN-D4": 0.11, "LC-ωPBE-D3(BJ)": 0.45}], "agreement": {"margin": 0.05, "all methods": {"on_each_member's_sign": {"agree": 2, "disagree": 0}, "on_each_pair's_order": {"agree": 1, "disagree": 0}}, "PBE0-D3(BJ) against ωB97M-V": {"on_each_member's_sign": {"agree": 2, "disagree": 0}, "on_each_pair's_order": {"agree": 1, "disagree": 0}, "mean_difference": -0.185, "mean_absolute_difference_as_percent_of_the_mean_size": 11.4, "mean_absolute_difference_in_changes_between_members_as_percent_of_their_mean_size": 21.8}, "r²SCAN-D4 against ωB97M-V": {"on_each_member's_sign": {"agree": 2, "disagree": 0}, "on_each_pair's_order": {"agree": 1, "disagree": 0}, "mean_difference": -0.765, "mean_absolute_difference_as_percent_of_the_mean_size": 47.2, "mean_absolute_difference_in_changes_between_members_as_percent_of_their_mean_size": 12.4}, "LC-ωPBE-D3(BJ) against ωB97M-V": {"on_each_member's_sign": {"agree": 2, "disagree": 0}, "on_each_pair's_order": {"agree": 1, "disagree": 0}, "mean_difference": -0.235, "mean_absolute_difference_as_percent_of_the_mean_size": 14.5, "mean_absolute_difference_in_changes_between_members_as_percent_of_their_mean_size": 10.0}}}]}